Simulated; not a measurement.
{"formula": "La7Mo7O30", "space_group": "R-3", "property": "relaxed structure and formation energy", "method": {"name": "r²SCAN+U (U = 2.7 eV on Mo)", "program": "dft", "known_error": "On oxides and halides with a U in our tests, it missed measured formation enthalpies by 0.03 eV per atom and volumes by 1% on average. Its competing phases and elements may have used one too. Put on one zero, their energies agreed within 0.13 meV per atom in nine of ten, but about one magnetic run in fifty ended in another state."}, "notes": ["DFT took every step of the relaxation. No distortion of lower symmetry was looked for, except any that an order of spins or orbitals brings, so the crystal may be unstable against one.", "The hull is built from a list of measured and predicted phases of these elements, in the same method. Most of those were relaxed by a learned potential and then loosely by DFT, which in a few left the potential's cell as it was.", "The energies of the metals with a U, and of O₂, F₂ and Cl₂, each have a shift that is fitted to measured formation enthalpies.", "A label such as La1 counts that element's sites, in the structure's order.", "The formation energy is relative to double hcp La, Mo's fitted energy and O₂'s fitted energy.", "Our list of phases has no other structure of this formula, so none was compared.", "The gap in r²SCAN+U may be too narrow, but a U on Mo or W can also open a gap in a crystal that is really a metal.", "r²SCAN+U can choose the wrong magnetic order, or give one to a crystal that really has none."], "caution": "Some of these results are doubtful; see the notes after them.", "values": {"formation_energy_eV_per_atom": -2.844, "energy_above_hull_meV_per_atom": 1, "band_gap_eV": 1.07, "gap_is_direct": false, "least_direct_gap_eV": 1.12, "density_g_per_cm3": 6.09, "volume_Å3_per_atom": 13.16, "magnetic_order": "ferromagnetic", "kind_of_order_is_decided_in_this_method": false, "net_moment_μB_per_formula_unit": 3.0, "dimensions_of_bonding": 3, "is_polar": false, "nearest_neighbours_Å": {"Mo–O": 1.78, "La–O": 2.45}, "neighbours": {"La1": "12 O (6 at 2.62 and 6 at 2.66 Å) [LaO₁₂ icosahedron]", "La2": "9 O at 2.45 to 2.93 Å [2 more O at 3.32 to 3.39 Å]", "Mo1": "6 O at 2.12 Å [MoO₆ octahedron, angles 84 to 96°]", "Mo2": "6 O at 1.78 to 2.26 Å [MoO₆ octahedron, uneven bonds, angles 78 to 106°]", "O1": "2 Mo at 2.08 and 2.12 Å (143° apart) and 2 La at 2.49 and 2.66 Å", "O2 and O5": "1 Mo at 1.82 Å and 2 La at 2.45 to 2.56 Å", "O3": "1 Mo at 1.78 Å and 3 La (1 at 2.55, 1 at 2.87 and 1 at 2.93 Å)", "O4": "2 Mo at 1.92 and 2.26 Å (150° apart) and 2 La at 2.50 and 2.62 Å"}, "shortest_distances_of_other_pairs_Å": {"La–Mo": 3.44, "Mo–Mo": 3.99}, "lowest_mixture_of_other_formulas": [{"formula": "La2Mo2O9", "space_group": "P-1", "share_of_atoms": 0.591, "formation_energy_eV_per_atom": -2.823, "structure_is_by_analogy": true}, {"formula": "La2MoO6", "space_group": "I4_1/acd", "share_of_atoms": 0.307, "formation_energy_eV_per_atom": -3.151, "structure_is_from": "the Materials Project"}, {"formula": "MoO2", "space_group": "P4_2/mnm", "share_of_atoms": 0.102, "formation_energy_eV_per_atom": -2.052, "structure_is_from": "the Materials Project"}], "energy_above_that_mixture_meV_per_atom": 1}, "structure": {"cell": {"a": 17.081, "c": 6.873}, "sites": [["La", "3a", 0, 0, 0], ["La", "18f", 0.0137, 0.2168, 0.3295], ["Mo", "3b", 0, 0, 0.5], ["Mo", "18f", 0.0088, 0.1965, 0.8292], ["O", "18f", 0.0373, 0.9279, 0.3048], ["O", "18f", 0.0421, 0.4224, 0.6622], ["O", "18f", 0.0522, 0.5936, 0.9737], ["O", "18f", 0.0557, 0.8831, 0.9595], ["O", "18f", 0.0952, 0.2391, 0.6397]], "relaxed_in": "r²SCAN+U (U = 2.7 eV on Mo)", "before_relaxation": {"source": "a calculated one from the Materials Project", "space_group": "R-3", "cell": {"a": 17.26, "c": 6.938}, "sites": [["La", "3a", 0, 0, 0], ["La", "18f", 0.0123, 0.2183, 0.3272], ["Mo", "3b", 0, 0, 0.5], ["Mo", "18f", 0.0098, 0.1947, 0.8277], ["O", "18f", 0.0397, 0.9298, 0.301], ["O", "18f", 0.0423, 0.4236, 0.6622], ["O", "18f", 0.052, 0.5948, 0.9728], ["O", "18f", 0.0562, 0.8836, 0.954], ["O", "18f", 0.0948, 0.2376, 0.6322]]}}, "notes_on_the_results": {"notes": ["Another state ties with parallel spins, which are shown by convention.", "The lowest orders that were compared lie within 1 meV per magnetic atom of each other, so in this method the crystal would order only below about 10 K, if at all, unless other pairs of spins couple more strongly.", "Through its 12 O, La1 shares faces with 8 Mo, and edges with 6 La. Through its 9 O, La2 shares edges with 6 La and 4 Mo, and corners with 3 Mo. Through its 6 O, Mo1 shares faces with 2 La, and corners with 6 La and 6 Mo (Mo–O–Mo 143°). Through its 6 O, Mo2 shares a face with 1 La, edges with 4 La, and corners with 2 La and 3 Mo (Mo–O–Mo 143 to 150°).", "Started from a learned potential's guess instead, DFT ends with 6 of the 44 atoms over 0.15 Å from the places that are given, by up to 0.26 Å for O, and with other spins. That is 59 meV higher for all 44 atoms together, though on another k-mesh.", "The relaxed crystal is itself among the listed phases, one from the Materials Project, and the Materials Project or the COD lists a sample in its space group.", "The magnetic order is undecided, since the lowest states are too close to rank with confidence.", "The gap depends on the order: in r²SCAN+U and on the same k-points, another state, with opposed spins and no net moment, has a gap that is 0.07 eV wider.", "Occupations of the d shells' natural orbitals, out of 1 for each spin, with U = 2.7 eV on Mo: Mo1, majority 0.96 × 2, 0.94, 0.30 × 2 and minority 0.26 × 2, 0.13, 0.10 × 2; Mo2, majority 0.42, 0.41, 0.38, 0.37 × 2 and minority 0.42, 0.41, 0.37 × 2, 0.36.", "The band gap is indirect, from the zone-boundary point k = (0, 1, 0.5) to Γ. Both edges of the gap belong to the majority spin. The least direct gap within one spin lies at Γ. Here k is in the reciprocal axes of the conventional cell."]}, "run_times": {"relaxation_and_ground_state": ["The learned potential PET-MAD, first guess at the structure, which DFT may not use (44 atoms): 14 s on 4 vCPUs (Intel Xeon).", "r²SCAN+U single point (44 atoms, 20 k-points, spin-polarised): 22 s on 16 vCPUs (AMD EPYC).", "r²SCAN+U single point, 4 runs (44 atoms, 20 k-points): from 35 s (light settings) to 6.7 min (spin-polarised) on 4 vCPUs, summing to 18 min.", "r²SCAN+U search for the lowest filling of the orbitals, 2 runs (44 atoms, spin-polarised, light settings): 2.0 min (8 k-points) and 14 min (5 k-points) on 4 vCPUs.", "r²SCAN+U search for the lowest filling of the orbitals (44 atoms, 8 k-points, spin-polarised, light settings): 7.4 min on 16 vCPUs (AMD EPYC).", "r²SCAN+U single point, 38 runs: from 10 s (44 atoms, 20 k-points, spin-polarised) to 3.6 min (88 atoms, 48 k-points, spin-polarised) on 16 vCPUs (AMD EPYC), summing to 43 min.", "r²SCAN+U single point, 4 runs (44 atoms, spin-polarised): from 28 s (12 k-points, light settings) to 4.0 min (36 k-points) on 4 vCPUs, summing to 8.7 min.", "r²SCAN+U single point (44 atoms, 96 k-points, spin-polarised): 6 s on one H100 GPU.", "r²SCAN+U relaxation, 3 runs (44 atoms, spin-polarised): from 82 s (3×3×3 k-mesh, 10 steps) to 8.0 min (112 k-points, 16 steps) on 16 vCPUs (AMD EPYC), summing to 12 min.", "r²SCAN+U relaxation (44 atoms, 20 k-points, spin-polarised, 5 steps): 79 s on 4 vCPUs (Intel Xeon 6975P-C).", "r²SCAN+U single point with band energies, 2 runs (44 atoms, 108 k-points, spin-polarised): 64 s (bands at 33 k-points) and 90 s (bands at 25 k-points) on 16 vCPUs (AMD EPYC).", "Together these used 20 vCPU-hours and 6 s of an H100."]}}